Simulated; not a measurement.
{"formula": "SrPt4B4", "space_group": "I4/m", "property": "plasma frequency and Fermi velocity", "method": {"name": "r²SCAN", "program": "The DFT code and BoltzTraP2 26.3.1", "known_error": "In our tests on 28 metals, its plasma frequencies missed the measured ones by 13% in the median and were mostly too high, most of all in the magnets Fe and FeSn, at 1.7 and 2.6 times the measured."}, "notes": ["BoltzTraP2 interpolated the bands from 644 irreducible k-points. The sums over the Fermi surface are at 300 K, without spin–orbit coupling. The plasma frequency is Drude's, unscreened. All electrons are taken to have one mean free path λ, which isn't calculated. Correlations that make electrons heavier are left out."], "values": {"plasma_frequency_eV": 3.67, "rms_fermi_velocity_1e5_m_per_s": 5.85, "resistivity_times_mean_free_path_1e-16_ohm_m2": 22.0, "lowest_plasma_frequency_eV": 2.98, "highest_plasma_frequency_eV": 4.77, "resistivity_times_mean_free_path_along_best_axis_1e-16_ohm_m2": 13.6, "resistivity_times_mean_free_path_along_worst_axis_1e-16_ohm_m2": 31.7}, "structure": {"cell": {"a": 8.419, "c": 3.508}, "sites": [["Sr", "2a", 0, 0, 0], ["Pt", "8h", 0.1694, 0.4197, 0], ["B", "8h", 0.2273, 0.6753, 0]], "relaxed_in": "r²SCAN", "starting_structure": "a calculated one from the Alexandria database"}, "ground_state": {"method": "r²SCAN", "program": "dft", "energy_above_hull_meV_per_atom": 85, "magnetic_order": "none"}, "notes_on_the_results": {"notes": ["The plasma frequency is 2.98 eV in the ab plane and 4.77 along c, with a root mean square of 3.67. On their own k-mesh, these sums have 0.21 states per eV and atom at the Fermi level.", "The resistivity times λ is 31.7 × 10⁻¹⁶ Ω m² in the ab plane and 13.6 along c, with a harmonic mean of 22.0."]}, "run_times": {"this_property": ["r²SCAN single point with band energies (9 atoms, 375 k-points, bands at 96 k-points): 15 s on 4 vCPUs (AMD EPYC).", "r²SCAN single point with band energies, 4 runs (9 atoms, 375 k-points): from 7 s (bands at 294 k-points) to 12 s (bands at 320 k-points) on 16 vCPUs (AMD EPYC), summing to 41 s.", "BoltzTraP2, band interpolation and Boltzmann transport, 3 runs (9 atoms, 4 bands): from 3 s (96 irreducible k-points) to 4 s (644 irreducible k-points) on 4 vCPUs (AMD EPYC), summing to 11 s.", "Together these used 13 vCPU-minutes."]}}